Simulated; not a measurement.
{"formula": "HgSe", "space_group": "P6_3/m", "property": "band gap", "method": {"name": "HSE06, without phonons or spin–orbit coupling, but for the values that name the coupling", "program": "dft", "known_error": "In our tests on 27 semiconductors to which it gave under 1 eV, HSE06 missed the measured gap by 0.2 eV on average."}, "notes": ["The change that spin–orbit coupling makes to the gap is from HSE06 made self-consistent with it."], "caution": "Some of these results are doubtful; see the notes after them.", "values": {"band_gap_eV": 0.28, "gap_type": "direct", "valence_top_at": "Γ", "conduction_bottom_at": "Γ", "least_direct_gap_eV": 0.28, "band_gap_with_spin_orbit_eV": 0.27, "least_direct_gap_with_spin_orbit_eV": 0.27}, "measured": ["Measured on HgSe (F-43m): band gap 0.0 eV (zero-gap material)."], "structure": {"cell": {"a": 10.662, "c": 4.218}, "sites": [["Hg", "6h", 0.0578, 0.361, 0.25], ["Se", "6h", 0.1037, 0.6767, 0.25]], "relaxed_in": "r²SCAN+rVV10", "starting_structure": "a calculated one from the Alexandria database"}, "ground_state": {"method": "r²SCAN+rVV10", "program": "dft", "energy_above_hull_meV_per_atom": 121, "band_gap_eV": 0.0, "band_gap_with_spin_orbit_eV": 0.0, "magnetic_order": "none"}, "notes_on_the_results": {"notes": ["In so narrow a gap the coupling may have inverted the bands, which this calculation doesn't check.", "The remaining notes are on the crystal's structure and ground state.", "The crystal lies 121 meV per atom above another structure of this formula, one from the Materials Project in space group P3_221.", "Another structure of this formula, a measured one (COD 9000047) in space group F-43m, lies 96 meV per atom below the crystal.", "The ground state's bands, in r²SCAN+rVV10, touch or overlap only slightly, and that functional can close a real gap."]}, "run_times": {"this_property": ["HSE06 single point with band energies, 9 runs (12 atoms): from 34 s (20 k-points, bands at 2 k-points) to 90 s (63 k-points, bands at 3 k-points) on 16 vCPUs (AMD EPYC), summing to 9.6 min.", "HSE06+SOC single point with band energies, 3 runs (12 atoms, 54 k-points): from 6.8 min (bands at 1 k-point) to 14 min (bands at 3 k-points) on 16 vCPUs (AMD EPYC), summing to 36 min.", "Together these used 12 vCPU-hours."]}}